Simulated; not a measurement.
{"material": "amorphous SiO₂/largely crystalline HfO₂ with an oxide layer of 50% Sm and 50% Sr", "family": "dipole layers between amorphous silica and largely crystalline hafnia", "design": {"dopant": "Sm", "codopant": "Sr", "share": 50}, "added_cations_1e14_per_cm2": {"Sm": 3.63, "Sr": 3.63}, "method": "Learned potentials made this structure. NEP89 quenched the two films, and PET-MAD relaxed them, and then, with every mass set to 25 u, melted the middle of the stack at 5000 K, held it at 3200 K for 4.5 ps, cooled it to 1400 K in 9 ps and then to 100 K, and relaxed it. r²SCAN in our DFT code at 500 eV (PAW, Γ point, dipole correction) then relaxed it for up to 12 steps, towards 0.12 eV/Å. Atoms tagged 0 stayed where the potentials put them, and those tagged 2 moved as one body. The undoped stacks' and crystalline oxides' values were calculated beforehand in our DFT code, with the same PAW files. A threshold shift is the vacuum step of a blank, which is the same stack with a layer of HfO₂, less this stack's. The learned potential is poor for open 4f shells, so it melted Y in place of Sm, and only the DFT relaxation tells the two apart. There Sm is trivalent, with its 4f electrons held in the core, so their levels are left out of the gap.", "check_against_measurements": "This method missed its check: for six elements, differences between mean shifts were 0.32 V off, where 0.25 was allowed and predicting no change gives 0.44. That supports a large change's direction, and not its size. The other quantities are unchecked. No measured shift was compared for Sm. Measured with Sr alone, in other stacks: the most negative of five caps of unknown dose (Kirsch et al., Applied Physics Letters, 2008), whose shifts were 0.25 to 0.6 V in size (Sivasubramani et al., VLSI Symposium 2007).", "limits": "There is no silicon channel, gate metal or fixed charge, and the layer was put at the interface by hand. The potentials have no explicit long-range electrostatics. PET-MAD's energies favour large dipoles more than r²SCAN's do, so it probably exaggerates differences between layers. The slab's free faces can set its gap. The melt's height is fixed by an assumed volume for each oxide, which the added thickness mostly repeats.", "note": "This is one small glass. Its step scatters from glass to glass by 0.6 to 1.2 V, depending on the layer, so only the mean of many is a prediction. A state's shares are as our DFT code divides it among the atoms, and another division would give other shares.", "caution": "Some of these results are doubtful; see the notes after them.", "zero_of_the_shifts": "The blank only adds HfO₂ to HfO₂, which should shift nothing, yet its vacuum step lies 0.26 ± 0.05 V from that of the stack with no layer, for an unknown cause. So the zero of these shifts is unsure by about that much, and those from the blank were mostly more negative than the measured ones.", "threshold_shift_of_all_cells_V": {"mean": -0.923, "standard_error": 0.067, "cells": 128, "mean_from_the_stack_with_no_layer": -0.659}, "r2SCAN": {"vacuum_step_hafnia_less_silica_eV": 0.419, "slab_gap_eV": 3.601, "highest_filled_state_shares": {"O": 0.96, "Si": 0.0, "Hf": 0.04, "Sm": 0.0, "Sr": 0.0}, "lowest_empty_state_shares": {"O": 0.64, "Si": 0.11, "Hf": 0.03, "Sm": 0.13, "Sr": 0.09}, "threshold_shift_V": -1.784, "largest_force_left_eV_per_angstrom": 0.12, "dopants": {"Sm": {"effective_coordination_number": 4.81, "oxygen_bond_angstrom": 2.282, "share_of_its_oxygens_on_Si": 0.21, "share_of_its_oxygens_on_Hf": 0.74}, "Sr": {"effective_coordination_number": 5.09, "oxygen_bond_angstrom": 2.531, "share_of_its_oxygens_on_Si": 0.41, "share_of_its_oxygens_on_Hf": 0.53}}, "Si_O_Si_bridges": 45, "oxygens_on_one_Si": 6, "O_O_bonds": 0}, "structure_from_the_learned_potentials": {"cell_angstrom": [10.5, 10.5, 29.0], "elements": "O O O O O Si Si O Si Si Si Si O O O O O O Si O O O Si O Si Si O Si Si O O O O O O Si O O O O Si O O O O Si Si Si O O O Si Si Si O O O O O O O Si O O O Si O O Si Si O O Hf O O O Hf Hf O O O O Hf O O Hf O O Hf O Hf O O O Hf O O O O O Hf Hf O O O O O O O Hf O O O O O O O Hf Hf Hf Hf O O O O O Hf O O Hf Hf O O Hf Hf O O Hf Hf O Hf Hf O O Sm Sm O O O O Sr O O O Sr Sr O Sm O Sr Sm O", "tags": "000111011101001011000011101100111010001100010100101011000010011110001111122112112121112111222211122221122222211211121122211122222212112112111221111111111111111111", "positions_angstrom": [[0.65, 7.372, 8.509], [7.923, 1.244, 8.738], [8.606, 9.774, 5.725], [2.84, 2.003, 12.959], [2.706, 0.15, 11.056], [7.823, 6.724, 9.898], [7.054, 9.508, 6.167], [6.658, 9.083, 12.207], [8.078, 2.836, 9.079], [5.948, 7.645, 12.006], [3.577, 5.791, 7.1], [3.662, 1.22, 11.853], [9.646, 9.429, 8.032], [1.666, 3.479, 5.173], [8.936, 7.904, 10.013], [0.365, 2.667, 7.271], [9.784, 6.599, 12.878], [2.471, 6.201, 11.164], [6.63, 6.561, 6.903], [2.725, 1.775, 6.794], [2.504, 6.864, 6.501], [7.392, 6.573, 8.347], [5.596, 5.042, 13.399], [0.577, 1.601, 10.968], [5.401, 3.496, 10.819], [6.426, 0.661, 8.475], [6.0, 0.228, 10.043], [9.173, 5.263, 12.273], [10.016, 9.482, 6.464], [9.395, 3.806, 5.4], [9.475, 3.146, 9.793], [8.464, 5.51, 10.77], [4.873, 0.314, 12.495], [0.58, 0.2, 6.281], [7.42, 1.126, 12.285], [1.262, 1.297, 7.284], [8.175, 3.65, 7.713], [7.003, 2.709, 5.474], [6.705, 3.273, 9.879], [4.385, 4.646, 10.33], [0.353, 3.848, 6.124], [1.536, 0.612, 8.713], [5.041, 6.431, 7.191], [5.91, 3.893, 12.3], [3.737, 4.37, 6.354], [3.189, 6.652, 12.564], [5.783, 1.675, 5.783], [3.136, 2.977, 5.789], [8.201, 4.543, 13.335], [4.432, 2.27, 5.056], [4.429, 2.204, 10.825], [7.929, 3.869, 6.126], [2.827, 5.032, 10.071], [1.309, 0.341, 10.27], [6.676, 9.743, 7.74], [6.801, 7.912, 5.998], [5.627, 1.62, 7.417], [6.175, 0.134, 5.341], [4.015, 5.396, 13.157], [0.434, 5.36, 6.741], [0.163, 8.031, 6.048], [10.204, 8.505, 9.227], [0.482, 9.421, 10.373], [6.345, 6.552, 13.18], [6.391, 7.088, 10.58], [0.928, 6.899, 6.954], [2.892, 5.455, 8.531], [7.207, 5.324, 6.016], [6.336, 0.136, 11.677], [0.288, 3.183, 10.72], [1.655, 3.891, 10.189], [2.276, 7.285, 13.71], [9.775, 7.235, 18.568], [1.547, 0.083, 21.931], [10.292, 8.188, 23.941], [6.07, 4.273, 19.68], [5.175, 6.251, 19.432], [3.295, 1.499, 22.415], [0.615, 3.705, 18.386], [10.283, 1.122, 20.321], [6.796, 0.13, 23.886], [10.404, 9.139, 18.987], [10.293, 6.748, 22.418], [3.396, 3.694, 18.686], [8.136, 0.285, 17.699], [8.007, 4.64, 19.912], [5.043, 7.862, 22.128], [7.085, 9.661, 19.779], [1.35, 10.276, 19.807], [2.997, 9.218, 19.976], [5.044, 9.336, 23.516], [8.555, 5.334, 21.932], [3.294, 0.13, 23.888], [8.541, 7.86, 22.13], [1.736, 1.539, 14.579], [1.679, 0.728, 18.122], [10.242, 6.368, 20.288], [6.79, 8.188, 23.944], [5.044, 2.614, 22.124], [6.795, 5.379, 23.887], [5.044, 4.085, 23.515], [2.062, 2.573, 17.522], [7.015, 6.518, 20.263], [10.297, 5.379, 23.891], [3.294, 5.38, 23.889], [3.295, 8.19, 23.942], [8.555, 0.082, 21.932], [1.546, 5.332, 21.932], [10.296, 0.128, 23.889], [9.505, 3.545, 17.112], [3.261, 2.198, 15.931], [8.544, 2.611, 22.129], [3.384, 6.414, 20.254], [8.742, 5.311, 18.219], [10.29, 8.021, 15.428], [1.543, 7.861, 22.131], [8.482, 2.828, 18.887], [4.452, 4.37, 16.498], [3.292, 6.75, 22.417], [6.792, 6.75, 22.418], [1.544, 9.335, 23.517], [8.252, 2.463, 15.717], [0.966, 6.616, 17.85], [5.051, 5.922, 17.482], [5.049, 0.087, 21.931], [10.296, 2.938, 23.939], [8.544, 9.334, 23.517], [6.792, 2.94, 23.94], [1.547, 2.611, 22.127], [1.546, 4.084, 23.516], [6.804, 9.076, 17.839], [3.296, 2.939, 23.941], [5.227, 8.233, 18.802], [5.026, 2.525, 19.343], [6.793, 1.501, 22.416], [5.596, 2.998, 17.418], [5.263, 0.619, 18.37], [8.548, 4.085, 23.516], [4.799, 9.954, 19.957], [6.678, 1.676, 20.374], [8.364, 0.792, 19.685], [10.296, 1.498, 22.415], [5.045, 5.335, 21.93], [3.58, 1.342, 20.284], [8.741, 2.388, 13.567], [6.557, 1.351, 16.527], [10.426, 1.054, 13.799], [10.264, 3.941, 12.071], [8.186, 7.812, 17.388], [5.743, 4.6, 14.919], [10.368, 10.14, 16.602], [0.518, 2.278, 16.176], [2.068, 10.174, 14.86], [9.913, 4.955, 15.793], [4.21, 9.257, 14.564], [0.325, 8.845, 13.268], [2.554, 4.73, 16.23], [1.662, 5.287, 19.576], [4.335, 7.822, 12.206], [8.252, 6.524, 15.129], [1.103, 6.26, 15.65], [6.073, 9.737, 16.033]]}, "structure_after_r2SCAN": {"cell_angstrom": [10.5, 10.5, 29.0], "elements": "O O O O O Si Si O Si Si Si Si O O O O O O Si O O O Si O Si Si O Si Si O O O O O O Si O O O O Si O O O O Si Si Si O O O Si Si Si O O O O O O O Si O O O Si O O Si Si O O Hf O O O Hf Hf O O O O Hf O O Hf O O Hf O Hf O O O Hf O O O O O Hf Hf O O O O O O O Hf O O O O O O O Hf Hf Hf Hf O O O O O Hf O O Hf Hf O O Hf Hf O O Hf Hf O Hf Hf O O Sm Sm O O O O Sr O O O Sr Sr O Sm O Sr Sm O", "tags": "000111011101001011000011101100111010001100010100101011000010011110001111122112112121112111222211122221122222211211121122211122222212112112111221111111111111111111", "positions_angstrom": [[0.65, 7.372, 8.509], [7.923, 1.244, 8.738], [8.606, 9.774, 5.725], [2.805, 2.015, 12.862], [2.714, 0.108, 11.015], [7.85, 6.699, 9.884], [7.054, 9.508, 6.167], [6.576, 9.008, 12.138], [8.069, 2.834, 9.081], [5.877, 7.566, 11.958], [3.577, 5.791, 7.1], [3.65, 1.202, 11.803], [9.646, 9.429, 8.032], [1.666, 3.479, 5.173], [8.91, 7.926, 10.005], [0.365, 2.667, 7.271], [9.86, 6.574, 12.755], [2.357, 6.118, 11.093], [6.63, 6.561, 6.903], [2.725, 1.775, 6.794], [2.504, 6.864, 6.501], [7.392, 6.573, 8.347], [5.443, 4.981, 13.368], [0.556, 1.558, 10.944], [5.372, 3.459, 10.789], [6.426, 0.661, 8.475], [5.96, 0.187, 10.001], [9.233, 5.252, 12.165], [10.016, 9.482, 6.464], [9.395, 3.806, 5.4], [9.472, 3.105, 9.784], [8.581, 5.473, 10.635], [4.839, 0.285, 12.466], [0.58, 0.2, 6.281], [7.38, 1.05, 12.202], [1.262, 1.297, 7.284], [8.175, 3.65, 7.713], [7.003, 2.709, 5.474], [6.694, 3.275, 9.863], [4.36, 4.613, 10.303], [0.353, 3.848, 6.124], [1.536, 0.612, 8.713], [5.041, 6.431, 7.191], [5.829, 3.838, 12.284], [3.737, 4.37, 6.354], [3.1, 6.611, 12.452], [5.783, 1.675, 5.783], [3.136, 2.977, 5.789], [8.174, 4.581, 13.154], [4.432, 2.27, 5.056], [4.42, 2.155, 10.744], [7.929, 3.869, 6.126], [2.8, 4.962, 10.038], [1.309, 0.313, 10.263], [6.676, 9.743, 7.74], [6.801, 7.912, 5.998], [5.627, 1.62, 7.417], [6.175, 0.134, 5.341], [3.876, 5.338, 13.082], [0.434, 5.36, 6.741], [0.163, 8.031, 6.048], [10.193, 8.496, 9.228], [0.488, 9.395, 10.358], [6.188, 6.495, 13.173], [6.418, 6.961, 10.588], [0.928, 6.899, 6.954], [2.892, 5.455, 8.531], [7.207, 5.324, 6.016], [6.28, 0.067, 11.634], [0.303, 3.137, 10.683], [1.669, 3.784, 10.083], [2.223, 7.304, 13.581], [9.592, 7.068, 18.481], [1.476, -0.158, 21.777], [10.22, 7.947, 23.787], [6.001, 4.046, 19.541], [5.12, 6.031, 19.332], [3.223, 1.258, 22.26], [0.52, 3.448, 18.246], [10.212, 0.92, 20.16], [6.724, -0.112, 23.732], [10.215, 8.976, 18.878], [10.221, 6.507, 22.264], [3.338, 3.434, 18.493], [7.999, 0.07, 17.509], [7.938, 4.406, 19.782], [4.971, 7.621, 21.973], [7.004, 9.441, 19.624], [1.242, 10.046, 19.67], [2.892, 8.998, 19.788], [4.972, 9.094, 23.362], [8.483, 5.093, 21.778], [3.222, -0.111, 23.733], [8.469, 7.619, 21.976], [1.675, 1.441, 14.454], [1.575, 0.462, 17.959], [10.117, 6.149, 20.144], [6.718, 7.947, 23.79], [4.972, 2.373, 21.97], [6.724, 5.138, 23.732], [4.972, 3.844, 23.361], [1.957, 2.318, 17.42], [6.991, 6.294, 20.095], [10.225, 5.138, 23.737], [3.222, 5.139, 23.735], [3.223, 7.949, 23.788], [8.483, -0.159, 21.778], [1.474, 5.091, 21.778], [10.224, -0.113, 23.735], [9.4, 3.381, 16.998], [3.225, 2.036, 15.827], [8.472, 2.37, 21.975], [3.338, 6.223, 20.129], [8.66, 5.087, 18.076], [10.113, 7.962, 15.257], [1.472, 7.62, 21.977], [8.413, 2.602, 18.744], [4.296, 4.126, 16.438], [3.221, 6.509, 22.262], [6.72, 6.508, 22.264], [1.472, 9.094, 23.363], [8.191, 2.296, 15.626], [0.766, 6.521, 17.681], [4.881, 5.681, 17.411], [4.977, -0.154, 21.777], [10.224, 2.697, 23.784], [8.473, 9.093, 23.362], [6.72, 2.698, 23.786], [1.475, 2.37, 21.973], [1.475, 3.843, 23.362], [6.673, 8.876, 17.691], [3.224, 2.698, 23.787], [5.142, 8.002, 18.686], [4.994, 2.283, 19.186], [6.721, 1.26, 22.262], [5.554, 2.8, 17.292], [5.187, 0.358, 18.184], [8.476, 3.843, 23.362], [4.696, 9.726, 19.811], [6.606, 1.432, 20.206], [8.292, 0.55, 19.513], [10.224, 1.257, 22.261], [4.973, 5.094, 21.776], [3.521, 1.115, 20.113], [8.718, 2.375, 13.488], [6.372, 1.118, 16.234], [10.418, 0.955, 13.604], [10.344, 3.951, 12.013], [8.028, 7.57, 17.256], [5.61, 4.486, 14.86], [10.243, 10.006, 16.48], [0.449, 2.094, 16.019], [1.978, 10.074, 14.69], [9.766, 4.76, 15.596], [4.048, 9.058, 14.464], [0.242, 8.849, 13.162], [2.399, 4.527, 16.15], [1.578, 5.12, 19.383], [4.26, 7.734, 12.026], [8.129, 6.445, 15.024], [0.978, 6.128, 15.445], [5.953, 9.394, 15.836]]}, "notes_on_the_results": {"known_limit": "Where our DFT code holds a lanthanide's 4f shell in the core, it uses pslibrary's PAW files with an added f projector. That projector was set by agreement with VASP, so a repeat in VASP isn't wholly independent. "}, "run_times": ["melt and quench of 2 cells with the learned potential PET-MAD, 64 runs (162 atoms): 2,085 to 5,682 s each on 4 vCPUs (AMD EPYC, Intel Xeon).", "r²SCAN relaxation in our DFT code, 128 runs (162 atoms): 158 to 825 s each on 16 vCPUs (AMD EPYC, Intel Xeon).", "HSE06 single point in our DFT code, 4 runs (162 atoms): 717 to 1,024 s each on 16 vCPUs (Intel Xeon)."]}